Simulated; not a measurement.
{"material": "amorphous SiO₂/largely crystalline HfO₂ with an oxide layer of 75% Ge and 25% Pm", "family": "dipole layers between amorphous silica and largely crystalline hafnia", "design": {"dopant": "Ge", "codopant": "Pm", "share": 25}, "added_cations_1e14_per_cm2": {"Ge": 5.44, "Pm": 1.81}, "method": "Learned potentials made this structure. NEP89 quenched the two films, and PET-MAD relaxed them, and then, with every mass set to 25 u, melted the middle of the stack at 5000 K, held it at 3200 K for 4.5 ps, cooled it to 1400 K in 9 ps and then to 100 K, and relaxed it. r²SCAN in our DFT code at 500 eV (PAW, Γ point, dipole correction) then relaxed it for up to 12 steps, towards 0.12 eV/Å. Atoms tagged 0 stayed where the potentials put them, and those tagged 2 moved as one body. The undoped stacks' and crystalline oxides' values were calculated beforehand in our DFT code, with the same PAW files. A threshold shift is the vacuum step of a blank, which is the same stack with a layer of HfO₂, less this stack's. The learned potential is poor for open 4f shells, so it melted La in place of Pm, and only the DFT relaxation tells the two apart. There Pm is trivalent, with its 4f electrons held in the core, so their levels are left out of the gap.", "check_against_measurements": "This method missed its check: for six elements, differences between mean shifts were 0.32 V off, where 0.25 was allowed and predicting no change gives 0.44. That supports a large change's direction, and not its size. The other quantities are unchecked. No measured shift was compared for Ge. No measured shift was compared for Pm.", "limits": "There is no silicon channel, gate metal or fixed charge, and the layer was put at the interface by hand. The potentials have no explicit long-range electrostatics. PET-MAD's energies favour large dipoles more than r²SCAN's do, so it probably exaggerates differences between layers. The slab's free faces can set its gap. The melt's height is fixed by an assumed volume for each oxide, which the added thickness mostly repeats.", "note": "This is one small glass. Its step scatters from glass to glass by 0.6 to 1.2 V, depending on the layer, so only the mean of many is a prediction. A state's shares are as our DFT code divides it among the atoms, and another division would give other shares.", "caution": "Some of these results are doubtful; see the notes after them.", "zero_of_the_shifts": "The blank only adds HfO₂ to HfO₂, which should shift nothing, yet its vacuum step lies 0.26 ± 0.05 V from that of the stack with no layer, for an unknown cause. So the zero of these shifts is unsure by about that much, and those from the blank were mostly more negative than the measured ones. This layer's mean shift is negative from the blank and positive from the stack with no layer, so the calculation doesn't show which way it moves a threshold.", "threshold_shift_of_all_cells_V": {"mean": -0.128, "standard_error": 0.075, "cells": 126, "mean_from_the_stack_with_no_layer": 0.147}, "r2SCAN": {"vacuum_step_hafnia_less_silica_eV": -2.527, "slab_gap_eV": 3.319, "highest_filled_state_shares": {"O": 0.95, "Si": 0.02, "Hf": 0.0, "Ge": 0.01, "Pm": 0.01}, "lowest_empty_state_shares": {"O": 0.4, "Si": 0.0, "Hf": 0.59, "Ge": 0.0, "Pm": 0.0}, "threshold_shift_V": 0.702, "largest_force_left_eV_per_angstrom": 0.1, "dopants": {"Ge": {"effective_coordination_number": 4.03, "oxygen_bond_angstrom": 1.768, "share_of_its_oxygens_on_Si": 0.19, "share_of_its_oxygens_on_Hf": 0.52}, "Pm": {"effective_coordination_number": 4.66, "oxygen_bond_angstrom": 2.309, "share_of_its_oxygens_on_Si": 0.12, "share_of_its_oxygens_on_Hf": 0.38}}, "Si_O_Si_bridges": 44, "oxygens_on_one_Si": 8, "O_O_bonds": 0}, "structure_from_the_learned_potentials": {"cell_angstrom": [10.5, 10.5, 29.0], "elements": "O Si O O O O O O Si Si O O O Si O O O Si O O Si O O O Si Si O Si Si Si Si O O O O O O Si Si O Si O Si O O O O O Si Si O O O Si O O O Si O O Si O Si O O Si Si O O O O O Hf O O O Hf O O O O O O O O O Hf O Hf O O O O O O O Hf O O O O O Hf O Hf O O O Hf O Hf Hf Hf O O O Hf O Hf Hf O O O Hf Hf O Hf O Hf O O Hf O O O Hf O Hf Hf Hf O Hf O O Ge Pm O O Ge O O O O O Ge Pm O O O Ge Ge O O O O O Ge", "tags": "11000011000111110101000110110001100010001001010111000100100101010110100021211122221122221212212211122111121222221212111121122122212211111212211111111111111111111111111", "positions_angstrom": [[7.81, 3.162, 13.805], [0.773, 1.142, 9.287], [7.84, 9.416, 5.647], [8.157, 5.403, 7.436], [1.144, 0.239, 5.894], [3.814, 4.537, 5.634], [6.832, 9.0, 10.22], [6.521, 0.982, 9.764], [5.002, 1.686, 6.169], [2.759, 5.348, 6.597], [5.724, 2.92, 5.423], [3.479, 1.456, 11.257], [4.333, 9.966, 9.735], [3.175, 10.422, 10.81], [5.804, 2.199, 12.409], [8.239, 2.575, 11.328], [7.448, 3.324, 8.945], [9.679, 3.294, 11.034], [1.737, 1.59, 8.016], [10.126, 3.675, 12.592], [8.158, 5.497, 5.809], [0.932, 2.723, 5.696], [3.029, 6.828, 6.015], [9.395, 4.532, 9.962], [8.117, 8.335, 10.921], [9.995, 9.21, 8.699], [9.532, 8.602, 10.14], [9.404, 3.419, 14.075], [6.322, 9.556, 6.213], [4.019, 7.942, 6.631], [8.679, 4.283, 8.487], [5.447, 5.781, 9.914], [6.64, 4.643, 11.972], [1.177, 5.092, 6.496], [6.14, 9.698, 7.831], [0.122, 8.522, 5.651], [1.367, 5.016, 17.701], [4.744, 5.787, 8.493], [5.435, 4.437, 5.878], [9.903, 0.354, 8.749], [7.116, 3.143, 12.356], [5.652, 0.36, 5.553], [0.051, 3.935, 6.274], [3.695, 3.727, 12.496], [9.838, 3.474, 7.668], [5.051, 3.135, 10.078], [8.956, 8.503, 7.687], [1.686, 0.09, 10.129], [8.947, 1.071, 15.746], [6.128, 2.393, 9.086], [4.578, 7.365, 8.068], [5.369, 8.294, 5.799], [9.338, 4.465, 5.32], [6.299, 6.052, 11.266], [8.583, 6.984, 5.409], [2.973, 9.179, 6.54], [0.256, 2.319, 10.301], [1.333, 9.26, 6.497], [5.412, 1.902, 7.714], [9.433, 4.667, 15.087], [9.041, 8.372, 6.065], [3.16, 9.501, 12.091], [1.845, 1.586, 6.396], [0.561, 6.644, 15.782], [5.596, 4.886, 7.44], [4.479, 2.645, 11.537], [5.918, 10.021, 9.393], [3.397, 1.702, 5.986], [7.776, 1.98, 16.451], [3.217, 5.222, 8.18], [0.969, 8.95, 8.054], [6.674, 5.241, 5.179], [6.604, 7.81, 23.394], [6.94, 9.01, 16.894], [0.06, 6.072, 23.768], [5.379, 7.019, 12.162], [9.227, 6.052, 16.477], [3.248, 2.037, 17.161], [2.502, 9.568, 23.815], [5.307, 9.559, 23.764], [2.82, 4.312, 21.991], [0.101, 4.323, 21.805], [5.081, 0.44, 18.182], [5.648, 6.329, 14.834], [2.503, 6.062, 23.809], [8.076, 0.813, 22.004], [6.602, 0.811, 23.391], [7.748, 9.564, 23.821], [5.55, 4.351, 19.712], [0.107, 0.814, 21.808], [5.685, 8.762, 14.512], [0.052, 2.575, 23.759], [2.826, 0.813, 22.0], [7.019, 9.209, 19.7], [5.357, 7.804, 21.806], [8.079, 7.817, 22.01], [2.911, 6.295, 18.594], [4.768, 3.619, 15.206], [9.664, 0.242, 16.99], [5.35, 4.309, 21.798], [2.496, 2.567, 23.81], [9.835, 9.601, 19.934], [0.268, 0.955, 19.711], [3.445, 9.828, 16.326], [6.071, 0.61, 19.826], [0.109, 7.829, 21.815], [4.455, 7.722, 18.206], [8.073, 4.319, 21.998], [3.941, 6.062, 22.281], [7.744, 2.564, 23.81], [9.191, 6.067, 22.294], [1.353, 4.316, 23.388], [5.692, 7.683, 19.777], [5.356, 0.806, 21.803], [9.481, 6.07, 20.201], [5.306, 6.055, 23.76], [8.408, 9.473, 18.114], [1.912, 0.24, 19.096], [0.181, 7.648, 19.673], [0.138, 4.486, 19.498], [5.301, 2.562, 23.757], [1.874, 8.086, 18.59], [7.926, 0.835, 18.857], [1.358, 7.817, 23.398], [1.353, 0.816, 23.393], [4.165, 6.095, 20.222], [3.942, 9.563, 22.286], [7.748, 6.06, 23.819], [9.186, 2.568, 22.285], [6.713, 2.677, 19.918], [0.058, 9.575, 23.779], [3.937, 2.563, 22.28], [9.519, 2.676, 19.955], [6.66, 5.977, 19.633], [3.948, 4.398, 18.362], [3.377, 9.611, 18.264], [1.958, 4.172, 14.763], [6.598, 4.312, 23.386], [5.26, 5.068, 16.415], [9.195, 9.568, 22.299], [2.827, 7.815, 22.003], [7.97, 2.84, 18.283], [4.14, 2.503, 20.1], [9.465, 7.683, 18.002], [8.938, 9.105, 13.972], [2.266, 9.638, 14.171], [7.732, 6.753, 10.953], [0.099, 9.324, 13.959], [1.779, 5.437, 15.956], [7.118, 6.29, 16.687], [1.46, 5.995, 19.99], [1.459, 2.818, 19.394], [3.292, 1.518, 14.329], [8.423, 7.679, 14.984], [3.093, 2.743, 18.676], [5.03, 1.003, 15.899], [3.078, 7.442, 14.019], [8.198, 8.91, 12.424], [6.344, 3.928, 17.736], [3.337, 3.237, 14.167], [6.723, 7.765, 15.631], [4.39, 9.528, 20.2], [3.395, 6.001, 16.474], [8.184, 0.012, 14.752], [9.235, 4.476, 17.94], [9.921, 2.059, 14.86], [4.73, 7.424, 13.714]]}, "structure_after_r2SCAN": {"cell_angstrom": [10.5, 10.5, 29.0], "elements": "O Si O O O O O O Si Si O O O Si O O O Si O O Si O O O Si Si O Si Si Si Si O O O O O O Si Si O Si O Si O O O O O Si Si O O O Si O O O Si O O Si O Si O O Si Si O O O O O Hf O O O Hf O O O O O O O O O Hf O Hf O O O O O O O Hf O O O O O Hf O Hf O O O Hf O Hf Hf Hf O O O Hf O Hf Hf O O O Hf Hf O Hf O Hf O O Hf O O O Hf O Hf Hf Hf O Hf O O Ge Pm O O Ge O O O O O Ge Pm O O O Ge Ge O O O O O Ge", "tags": "11000011000111110101000110110001100010001001010111000100100101010110100021211122221122221212212211122111121222221212111121122122212211111212211111111111111111111111111", "positions_angstrom": [[7.954, 3.21, 13.755], [0.787, 1.133, 9.273], [7.84, 9.416, 5.647], [8.157, 5.403, 7.436], [1.144, 0.239, 5.894], [3.814, 4.537, 5.634], [6.868, 8.998, 10.211], [6.545, 0.978, 9.76], [5.002, 1.686, 6.169], [2.759, 5.348, 6.597], [5.724, 2.92, 5.423], [3.554, 1.459, 11.236], [4.36, 9.959, 9.723], [3.21, 10.437, 10.787], [5.907, 2.21, 12.374], [8.32, 2.606, 11.294], [7.448, 3.324, 8.945], [9.745, 3.336, 10.966], [1.737, 1.59, 8.016], [10.246, 3.754, 12.482], [8.158, 5.497, 5.809], [0.932, 2.723, 5.696], [3.029, 6.828, 6.015], [9.414, 4.577, 9.932], [8.16, 8.326, 10.885], [9.995, 9.21, 8.699], [9.582, 8.582, 10.132], [9.562, 3.485, 13.953], [6.322, 9.556, 6.213], [4.019, 7.942, 6.631], [8.679, 4.283, 8.487], [5.47, 5.77, 9.904], [6.688, 4.671, 11.969], [1.177, 5.092, 6.496], [6.14, 9.698, 7.831], [0.122, 8.522, 5.651], [1.734, 5.11, 17.544], [4.744, 5.787, 8.493], [5.435, 4.437, 5.878], [9.903, 0.354, 8.749], [7.208, 3.179, 12.323], [5.652, 0.36, 5.553], [0.051, 3.935, 6.274], [3.807, 3.744, 12.426], [9.838, 3.474, 7.668], [5.094, 3.148, 10.043], [8.956, 8.503, 7.687], [1.716, 0.104, 10.128], [9.238, 1.114, 15.579], [6.15, 2.379, 9.063], [4.578, 7.365, 8.068], [5.369, 8.294, 5.799], [9.338, 4.465, 5.32], [6.344, 6.064, 11.228], [8.583, 6.984, 5.409], [2.973, 9.179, 6.54], [0.301, 2.343, 10.249], [1.333, 9.26, 6.497], [5.412, 1.902, 7.714], [9.636, 4.733, 14.952], [9.041, 8.372, 6.065], [3.232, 9.527, 12.076], [1.845, 1.586, 6.396], [0.864, 6.688, 15.614], [5.596, 4.886, 7.44], [4.572, 2.637, 11.491], [5.943, 10.016, 9.389], [3.397, 1.702, 5.986], [8.065, 1.992, 16.303], [3.217, 5.222, 8.18], [0.969, 8.95, 8.054], [6.674, 5.241, 5.179], [7.096, 7.888, 23.173], [7.318, 9.001, 16.8], [0.552, 6.15, 23.547], [5.433, 7.077, 12.09], [9.532, 6.124, 16.323], [3.648, 2.125, 16.958], [2.994, 9.646, 23.594], [5.799, 9.637, 23.543], [3.312, 4.39, 21.77], [0.593, 4.401, 21.584], [5.508, 0.511, 17.933], [5.921, 6.408, 14.692], [2.994, 6.14, 23.588], [8.568, 0.891, 21.782], [7.094, 0.889, 23.17], [8.24, 9.642, 23.6], [5.99, 4.442, 19.488], [0.599, 0.892, 21.587], [5.99, 8.845, 14.433], [0.544, 2.653, 23.538], [3.318, 0.891, 21.779], [7.454, 9.293, 19.534], [5.849, 7.882, 21.585], [8.571, 7.895, 21.789], [3.324, 6.382, 18.398], [5.061, 3.595, 15.029], [10.034, 0.317, 16.794], [5.842, 4.387, 21.577], [2.988, 2.645, 23.589], [10.271, 9.67, 19.741], [0.68, 1.03, 19.475], [3.78, 9.92, 16.133], [6.488, 0.696, 19.592], [0.601, 7.907, 21.594], [4.863, 7.797, 17.98], [8.565, 4.397, 21.777], [4.432, 6.14, 22.06], [8.235, 2.642, 23.588], [9.683, 6.145, 22.073], [1.844, 4.394, 23.167], [6.133, 7.762, 19.536], [5.848, 0.884, 21.582], [9.929, 6.143, 19.988], [5.797, 6.133, 23.539], [8.812, 9.529, 17.942], [2.343, 0.329, 18.902], [0.616, 7.725, 19.46], [0.569, 4.56, 19.282], [5.793, 2.64, 23.536], [2.291, 8.173, 18.372], [8.364, 0.906, 18.691], [1.85, 7.895, 23.177], [1.845, 0.894, 23.172], [4.621, 6.189, 20.0], [4.434, 9.641, 22.066], [8.24, 6.138, 23.598], [9.678, 2.646, 22.064], [7.143, 2.762, 19.72], [0.55, 9.653, 23.558], [4.429, 2.641, 22.059], [9.958, 2.752, 19.762], [7.104, 6.06, 19.426], [4.34, 4.467, 18.183], [3.792, 9.678, 18.058], [2.202, 4.172, 14.691], [7.09, 4.39, 23.165], [5.596, 5.06, 16.203], [9.687, 9.646, 22.078], [3.319, 7.893, 21.782], [8.368, 2.906, 18.086], [4.593, 2.55, 19.888], [9.861, 7.752, 17.826], [9.206, 9.153, 13.817], [2.482, 9.728, 14.123], [7.783, 6.747, 10.916], [0.355, 9.43, 13.785], [2.102, 5.514, 15.797], [7.427, 6.31, 16.523], [1.903, 6.084, 19.805], [1.89, 2.884, 19.192], [3.511, 1.497, 14.246], [8.736, 7.734, 14.853], [3.521, 2.804, 18.486], [5.31, 1.065, 15.709], [3.317, 7.61, 14.092], [8.29, 8.915, 12.38], [6.73, 3.986, 17.54], [3.55, 3.217, 14.087], [7.034, 7.804, 15.507], [4.836, 9.608, 19.977], [3.745, 6.013, 16.29], [8.456, 0.053, 14.618], [9.625, 4.533, 17.764], [10.162, 2.142, 14.702], [4.948, 7.555, 13.675]]}, "notes_on_the_results": {"known_limit": "Where our DFT code holds a lanthanide's 4f shell in the core, it uses pslibrary's PAW files with an added f projector. That projector was set by agreement with VASP, so a repeat in VASP isn't wholly independent. "}, "run_times": ["melt and quench of 2 cells with the learned potential PET-MAD, 64 runs (167 atoms): 2,065 to 4,726 s each on 4 vCPUs (AMD EPYC, Intel Xeon).", "r²SCAN relaxation in our DFT code, 127 runs (167 atoms): 105 to 1,175 s each on 16 vCPUs (AMD EPYC, Intel Xeon).", "HSE06 single point in our DFT code, 4 runs (167 atoms): 451 to 855 s each on 16 vCPUs (AMD EPYC)."]}